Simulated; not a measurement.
{"formula": "CaAu3Ge", "space_group": "P4/nmm", "property": "relaxed structure and formation energy", "method": {"name": "r²SCAN", "program": "dft", "known_error": "On alloys and other crystals with few anions or none in our tests, it missed measured formation enthalpies by 0.05 eV per atom and volumes by 1.5% on average. Its competing phases and elements may have used any of our builds. Put on one zero, their energies agreed within 0.13 meV per atom in nine of ten, but about one magnetic run in fifty ended in another state."}, "notes": ["A learned potential took the relaxation's first steps, and DFT finished it. No distortion of lower symmetry was looked for, except any that an order of spins or orbitals brings, so the crystal may be unstable against one.", "The values with spin–orbit coupling rest on a further run, with no atom moved. All the others leave it out.", "The hull is built from a list of measured and predicted phases of these elements, in the same method. Most of those were relaxed by a learned potential and then loosely by DFT, which in a few left the potential's cell as it was.", "In our tests the cohesive energies of 22 transition metals missed by 0.4 eV per atom on average, and a compound carries its elements' errors in proportion.", "The states at the Fermi level are averaged over about 0.1 eV.", "A label such as Au1 counts that element's sites, in the structure's order.", "The formation energy is relative to fcc Ca, fcc Au and diamond Ge."], "caution": "Some of these results are doubtful; see the notes after them.", "values": {"formation_energy_eV_per_atom": -0.494, "energy_above_hull_meV_per_atom": 26, "cohesive_energy_eV_per_atom": 3.74, "band_gap_eV": 0.0, "states_at_fermi_level_per_eV_per_atom": 0.41, "unenhanced_sommerfeld_coefficient_mJ_per_K2_per_mol_of_atoms": 0.97, "density_g_per_cm3": 11.15, "volume_Å3_per_atom": 20.96, "magnetic_order": "none", "formation_energy_with_spin_orbit_eV_per_atom": -0.501, "band_gap_with_spin_orbit_eV": 0.0, "states_at_fermi_level_with_spin_orbit_per_eV_per_atom": 0.42, "dimensions_of_bonding": 3, "is_polar": false, "nearest_neighbours_Å": {"Au–Ge": 2.43, "Ca–Au": 3.18}, "neighbours": {"Ca": "12 Au (4 at 3.18 and 8 at 3.57 Å) and 4 Ge at 3.36 Å", "Au1": "1 Ge at 2.43 Å, 4 Au at 2.84 Å and 4 Ca at 3.18 Å", "Au2": "2 Ge at 2.56 Å (180° apart), 6 Au (2 at 2.84 and 4 at 3.03 Å) and 4 Ca at 3.57 Å", "Ge": "5 Au (1 at 2.43 and 4 at 2.56 Å) and 4 Ca at 3.36 Å [1 more Au at 3.28 Å]"}, "lowest_mixture_of_other_formulas": [{"formula": "Ca3Au9Ge2", "space_group": "Pnnm", "share_of_atoms": 0.933, "formation_energy_eV_per_atom": -0.557, "structure_is_from": "the Materials Project"}, {"formula": "Ge", "share_of_atoms": 0.067}], "energy_above_that_mixture_meV_per_atom": 26}, "structure": {"origin_choice": 2, "cell": {"a": 6.056, "c": 5.715}, "sites": [["Ca", "2a", 0.75, 0.25, 0], ["Au", "2c", 0.25, 0.25, 0.1725], ["Au", "4e", 0, 0, 0.5], ["Ge", "2c", 0.25, 0.25, 0.7466]], "relaxed_in": "r²SCAN", "before_relaxation": {"source": "a calculated one, made by putting other elements into a structure from the Materials Project or the Crystallography Open Database and relaxing it with the learned potential PET-OMat", "space_group": "P4/nmm", "origin_choice": 2, "cell": {"a": 6.146, "c": 5.71}, "sites": [["Ca", "2a", 0.75, 0.25, 0], ["Au", "2c", 0.25, 0.25, 0.1719], ["Au", "4e", 0, 0, 0.5], ["Ge", "2c", 0.25, 0.25, 0.7427]]}}, "notes_on_the_results": {"notes": ["Learned potentials relaxed some other structures of this formula and put them higher, and DFT didn't calculate them, so one may still be lower. The nearest is in space group I4mm, and is estimated to lie about 20 meV per atom higher.", "The relaxed crystal is itself among the listed phases, one built by analogy with a form of SrAu₃Ge.", "No lower state came from starting with parallel spins."]}, "run_times": {"relaxation_and_ground_state": ["r²SCAN single point, 5 runs (10 atoms): from 10 s (150 k-points, light settings) to 22 s (384 k-points) on 4 vCPUs (AMD EPYC), summing to 75 s.", "r²SCAN relaxation (10 atoms, 180 k-points, 6 steps): 24 s on 4 vCPUs (AMD EPYC).", "r²SCAN relaxation (10 atoms, 384 k-points, 5 steps): 15 s on 16 vCPUs (AMD EPYC).", "r²SCAN single point with band energies (10 atoms, 250 k-points, bands at 123 k-points): 17 s on 16 vCPUs (AMD EPYC).", "r²SCAN single point with density of states (10 atoms, 5×5×5 k-mesh, 10×10×10 k-mesh for the density of states): 19 s on 4 vCPUs (AMD EPYC).", "r²SCAN+SOC single point with density of states (10 atoms, 5×5×5 k-mesh, 10×10×10 k-mesh for the density of states): 30 s on 16 vCPUs (AMD EPYC).", "Together these used 24 vCPU-minutes."]}}